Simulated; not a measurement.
{"formula": "C8H5CuN7O2", "space_group": "P-1", "property": "effective masses", "method": {"name": "r²SCAN+rVV10 without spin–orbit coupling or phonons, as the bare bands' conductivity masses, averaged over each edge's carriers at 300 K", "program": "The DFT code and BoltzTraP2 26.3.1", "known_error": "We have no test on magnets or on bands as narrow as its electrons' and holes', whose masses depend strongly on the functional, and whose real carriers often hop as small polarons."}, "notes": ["A carrier's mass is the harmonic mean over directions.", "The distance to the next band is the least at one k-point, among the states within 0.1 eV of the edge.", "A density-of-states mass is that of one band with both spins which would hold as many carriers.", "The moments are held in their order, which a real crystal may have lost at 300 K. Another order, even of nearly the same energy, can halve or double a heavy mass.", "Values are capped at 50 mₑ. A heavier mass is only rough, and the interpolation's noise can make it far too light.", "Coordinates of k are in the reciprocal axes of the conventional cell.", "The remaining notes are on the crystal's structure and ground state.", "r²SCAN makes azides too stable beside N₂. So an azide can seem stable though the real one would release energy by giving off N₂.", "Without a U, the gap in r²SCAN+rVV10 of a compound with moments on an open d shell can be several times too narrow.", "r²SCAN+rVV10 can choose the wrong magnetic order, or give one to a crystal that really has none."], "caution": "Some of these results are doubtful; see the notes after them.", "values": {"electron_mass_mₑ": "over 50", "electron_masses_by_direction_mₑ": {"at 13° from a": 40, "at 12° from the normal to the ab plane": "over 50", "at 16° from the normal to the ac plane": "over 50"}, "electron_mass_within_layers_mₑ": "over 50", "electron_density_of_states_mass_mₑ": 11, "effective_density_of_conduction_states_at_300_K_per_cm3": 9.5e+20, "conduction_bottom_at": "Γ", "distance_to_the_next_conduction_band_of_its_spin_eV": 0.11, "distance_to_the_conduction_bottom_of_the_other_spin_eV": 0.94, "hole_mass_mₑ": 25, "hole_masses_by_direction_mₑ": {"at 2° from a": 10, "at 17° from the normal to the ac plane": "over 50", "at 2° from the normal to the ab plane": "over 50"}, "hole_mass_within_layers_mₑ": 19, "hole_density_of_states_mass_mₑ": 12, "effective_density_of_valence_states_at_300_K_per_cm3": 1e+21, "valence_top_at": "zone-boundary point k = (0, 0.5, −0.5)", "distance_to_the_next_valence_band_of_its_spin_eV": 0.16, "distance_to_the_valence_top_of_the_other_spin_eV": 0.0}, "structure": {"cell": {"a": 6.755, "b": 7.677, "c": 11.255, "alpha": 97.15, "beta": 106.22, "gamma": 113.14}, "sites": [["Cu", "1a", 0, 0, 0], ["Cu", "1d", 0.5, 0, 0], ["C", "2i", 0.0005, 0.1591, 0.3705], ["C", "2i", 0.0098, 0.3203, 0.5716], ["C", "2i", 0.1101, 0.7838, 0.5561], ["C", "2i", 0.1209, 0.9321, 0.7707], ["C", "2i", 0.2311, 0.1999, 0.428], ["C", "2i", 0.2421, 0.3661, 0.6257], ["C", "2i", 0.3001, 0.5416, 0.8456], ["C", "2i", 0.3536, 0.3039, 0.5556], ["O", "2i", 0.0209, 0.9988, 0.829], ["O", "2i", 0.3127, 0.9302, 0.8197], ["N", "2i", 0.2164, 0.88, 0.0418], ["N", "2i", 0.2377, 0.8215, 0.1369], ["N", "2i", 0.2568, 0.7641, 0.2265], ["N", "2i", 0.3337, 0.3125, 0.0888], ["N", "2i", 0.3706, 0.4855, 0.7535], ["N", "2i", 0.3963, 0.4191, 0.2025], ["N", "2i", 0.4825, 0.6682, 0.9446], ["H", "2i", 0.0752, 0.6316, 0.3728], ["H", "2i", 0.1224, 0.4901, 0.8377], ["H", "2i", 0.29, 0.8183, 0.6011], ["H", "2i", 0.3132, 0.1512, 0.3704], ["H", "2i", 0.4672, 0.6617, 0.3986]], "relaxed_in": "r²SCAN+rVV10", "starting_structure": "a measured one from the Crystallography Open Database"}, "ground_state": {"method": "r²SCAN+rVV10", "program": "dft", "energy_above_hull_meV_per_atom": 350, "magnetic_order": "ferromagnetic", "kind_of_order_is_decided_in_this_method": false}, "notes_on_the_results": {"notes": ["Electrons, whose edge lies at Γ: 39.8 mₑ at 13° from a, 150 at 12° from the normal to the ab plane and 250 at 16° from the normal to the ac plane, with a harmonic mean of 83. Within the layers the mass runs from 39.8 mₑ at 13° from a to 160 at 10° from [111], with a harmonic mean of 63, or 44.3 with the heavier counted as 50. Their density-of-states mass, that of one band with both spins which would hold as many carriers as all their valleys do, is 11.2 mₑ. At the edge's own wavevector, the next band of its spin lies 0.17 eV higher. Among the states within 0.1 eV of the edge, that vertical distance falls to about 0.11 eV. The other spin's edge lies about 0.94 eV higher.", "Holes, whose edge lies at the zone-boundary point k = (0, 0.5, −0.5): 10.4 mₑ at 2° from a, 63 at 17° from the normal to the ac plane and 110 at 2° from the normal to the ab plane, with a harmonic mean of 24.9. Within the layers the mass runs from 10.5 mₑ at 2° from a to 100 along [111], with a harmonic mean of 19.0, or 17.3 with the heavier counted as 50. Their density-of-states mass, that of one band with both spins which would hold as many carriers as all their valleys do, is 11.7 mₑ. At the edge's own wavevector, the next band of its spin lies 0.30 eV lower. Among the states within 0.1 eV of the edge, that vertical distance falls to about 0.16 eV. The other spin's edge lies at about the same level.", "HSE06 puts the valence top at zone-boundary point k = (0, 0.5, 0), so the holes' masses may differ from these.", "The gap of these bands, 1.37 eV, is well under HSE06's, 3.26, but HSE06 can overstate the gaps of such compounds, so either may be the nearer.", "The remaining notes are on the crystal's structure and ground state.", "Its volume ends 6% smaller than in the measured structure from which it began. The calculation leaves out thermal and zero-point expansion.", "The magnetic order is undecided, since the lowest states are too close to rank with confidence."]}, "run_times": {"this_property": ["r²SCAN+rVV10 single point with band energies, 5 runs (46 atoms, 100 k-points, spin-polarised): from 42 s (bands at 1 k-point) to 2.5 min (bands at 320 k-points) on 16 vCPUs (AMD EPYC), summing to 7.7 min.", "BoltzTraP2, band interpolation and Boltzmann transport (46 atoms, 7 bands, 242 irreducible k-points): 3 s on 4 vCPUs (Intel Xeon).", "Together these used 2.0 vCPU-hours."]}}